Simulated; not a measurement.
{"formula": "Sr2Ag4InGa3", "space_group": "P-4m2", "property": "electric field gradients and quadrupole couplings", "method": {"name": "r²SCAN", "program": "dft", "known_error": "In our tests on 74 crystals, 83 quadrupole couplings of various elements lay typically 10% from the measured ones, and within 25% four times in five, though small ones can be far off."}, "notes": ["The gradients are for atoms at rest. Vzz is the tensor's principal value of largest size. A coupling is the size of eQVzz/h, for the isotope's tabulated quadrupole moment Q (Stone, IAEA, INDC(NDS)-0833, 2021). A site's number counts its element's sites in the structure's order.", "Spin–orbit coupling is left out, which can move the gradients at and beside In. In our tests it moved some heavy elements' by next to nothing, and Bi's in Bi₂Se₃ by over half."], "caution": "Some of these results are doubtful; see the notes after them.", "values": {"sites": {"Sr": {"Vzz_1e21_V_per_m2": 1.34, "asymmetry": 0.26, "isotope": "87Sr", "quadrupole_coupling_size_MHz": 9.91, "highest_NQR_line_MHz": 1.64}, "Ag1": {"Vzz_1e21_V_per_m2": 3.52, "asymmetry": 0.0}, "Ag2": {"Vzz_1e21_V_per_m2": 3.63, "asymmetry": 0.0}, "Ag3": {"Vzz_1e21_V_per_m2": -1.95, "asymmetry": 0.06}, "In": {"Vzz_1e21_V_per_m2": -8.82, "asymmetry": 0.0, "isotope": "115In", "quadrupole_coupling_size_MHz": 165, "highest_NQR_line_MHz": 27.4}, "Ga1": {"Vzz_1e21_V_per_m2": -4.04, "asymmetry": 0.0, "Vzz_axis": "along c", "isotope": "69Ga", "quadrupole_coupling_size_MHz": 16.7, "highest_NQR_line_MHz": 8.36}, "Ga2": {"Vzz_1e21_V_per_m2": -0.12, "asymmetry": 0.92, "Vzz_axis": "along c (towards a neighbouring Ag)", "isotope": "69Ga", "quadrupole_coupling_size_MHz": 0.515, "highest_NQR_line_MHz": 0.291}}}, "structure": {"cell": {"a": 4.518, "c": 11.101}, "sites": [["Sr", "2g", 0, 0.5, 0.2428], ["Ag", "1a", 0, 0, 0], ["Ag", "1b", 0.5, 0.5, 0], ["Ag", "2g", 0, 0.5, 0.6453], ["In", "1c", 0.5, 0.5, 0.5], ["Ga", "1d", 0, 0, 0.5], ["Ga", "2g", 0, 0.5, 0.8793]], "relaxed_in": "r²SCAN", "starting_structure": "a calculated one from the Alexandria database"}, "ground_state": {"method": "r²SCAN", "program": "dft", "energy_above_hull_meV_per_atom": 45, "magnetic_order": "none"}, "notes_on_the_results": {"notes": ["At Ga2, a coarser mesh of k-points changes the gradient by 11%.", "By Löwdin's projections, Ga1's p orbital along the axis of Vzz holds 0.89 electrons, and the two across it 0.71 each on average; Ga2's p orbital along the axis of Vzz holds 0.84 electrons, and the two across it 0.86 each on average. These counts move charge from anions to cations, so they compare only between sites with like neighbours, and to about 0.03 electron. In our tests an imbalance of under 0.2 electron followed the gradient poorly.", "At Sr, Ag1, Ag2, Ag3 and In, a coarser mesh of k-points may change the gradient by up to a quarter, or by 0.04 × 10²¹ V/m² where it is small.", "Where the asymmetry is near 1, Vzz's sign and axis say little."]}, "run_times": {"this_property": ["r²SCAN single point with electric field gradients (10 atoms, 1,690 k-points): 31 s on 16 vCPUs (AMD EPYC).", "r²SCAN single point with electric field gradients (10 atoms, 784 k-points): 72 s on 4 vCPUs (AMD EPYC).", "r²SCAN single point (10 atoms, 384 k-points): 45 s on 4 vCPUs (AMD EPYC).", "Together these used 16 vCPU-minutes."]}}